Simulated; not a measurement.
{"formula": "C4H6O6Zn", "space_group": "P2_1/c", "property": "Bader charges", "method": {"name": "r²SCAN+rVV10, with Bader's analysis of the density", "program": "our DFT code", "known_error": "In our tests on over 100 crystals, our DFT code's and VASP's mean charges of an element differed by 0.01 e in the median, and by about 0.3 e at most, in perchlorates, where our DFT code's match a calculation with all the electrons."}, "notes": ["Sites are numbered by element in the order of the structure's list, and are given only where an element's atoms differ by 0.05 e or more.", "A Bader charge is not an oxidation state: in a salt it's usually smaller, and in an alloy it also counts how the atoms share the space.", "Our own script averages the atoms' charges, and gives any maximum of the density on a bond between two like atoms of a non-metal or metalloid to those atoms.", "The remaining notes are on the crystal's structure and ground state.", "The gap in r²SCAN+rVV10 is typically 20 to 30% too narrow, by our tests."], "values": {"mean_charges_e": {"Zn": 1.43, "H": 0.47, "C": 0.84, "O": -1.27}, "charges_of_unlike_sites_e": {"H1": 0.1, "H2": 0.66, "H3": 0.64, "C1": -0.04, "C2": 1.72}, "mean_basin_volumes_Å3": {"Zn": 9.0, "H": 3.0, "C": 7.2, "O": 15.4}}, "structure": {"cell": {"a": 3.319, "b": 10.155, "c": 8.812, "beta": 95.94}, "sites": [["Zn", "2a", 0, 0, 0], ["H", "4e", 0.1684, 0.1308, 0.5645], ["H", "4e", 0.4478, 0.2084, 0.9231], ["H", "4e", 0.5248, 0.6773, 0.3923], ["C", "4e", 0.0854, 0.0558, 0.4794], ["C", "4e", 0.1627, 0.0804, 0.3191], ["O", "4e", 0.0524, 0.5084, 0.7234], ["O", "4e", 0.335, 0.1869, 0.288], ["O", "4e", 0.502, 0.1396, 0.0051]], "relaxed_in": "r²SCAN+rVV10", "starting_structure": "a measured one from the Crystallography Open Database"}, "ground_state": {"method": "r²SCAN+rVV10", "program": "our DFT code", "energy_above_hull_meV_per_atom": 121, "magnetic_order": "none"}, "run_times": {"this_property": ["Our DFT code, r²SCAN+rVV10 single point with Bader charges (34 atoms, 132 k-points): 14 s on 16 vCPUs (AMD EPYC)."]}}